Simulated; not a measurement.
{"formula": "Mg2MnNi2", "space_group": "Immm", "property": "Bader charges", "method": {"name": "r²SCAN, with Bader's analysis of the density", "program": "our DFT code", "known_error": "In our tests on over 100 crystals, our DFT code's and VASP's mean charges of an element differed by 0.01 e in the median, and by about 0.3 e at most, in perchlorates, where our DFT code's match a calculation with all the electrons."}, "notes": ["A Bader charge is not an oxidation state: in a salt it's usually smaller, and in an alloy it also counts how the atoms share the space.", "Our own script averages the atoms' charges, and gives any maximum of the density on a bond between two like atoms of a non-metal or metalloid to those atoms.", "Electrons between the atoms, as in an electride, count as an atom's unless the density has a maximum there.", "The remaining notes are on the crystal's structure and ground state.", "r²SCAN can give a metal moments that are too large, or that the real one lacks, and can choose the wrong order."], "values": {"mean_charges_e": {"Mg": 1.55, "Mn": 0.0, "Ni": -1.55}, "mean_basin_volumes_Å3": {"Mg": 6.2, "Mn": 17.8, "Ni": 22.8}}, "structure": {"cell": {"a": 3.914, "b": 5.085, "c": 7.609}, "sites": [["Mg", "4i", 0, 0, 0.2968], ["Mn", "2b", 0, 0.5, 0.5], ["Ni", "4g", 0, 0.275, 0]], "relaxed_in": "r²SCAN", "starting_structure": "a calculated one from the Alexandria database"}, "ground_state": {"method": "r²SCAN", "program": "our DFT code", "energy_above_hull_meV_per_atom": 87, "magnetic_order": "ferromagnetic"}, "run_times": {"this_property": ["Our DFT code, r²SCAN single point with Bader charges (5 atoms, 1,536 k-points, spin-polarised): 2.0 min on 4 vCPUs (Intel Xeon)."]}}